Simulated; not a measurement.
{"reaction": "SiHMe3 + NH3 → SiMe3(NH2) + H2", "what": "Exchange of H in trimethylsilane with NH3, in the gas", "ligands": {"Me": "methyl", "NH2": "amido"}, "about": "Each species is calculated as one uncharged molecule in vacuum, in its lowest form found, whatever its form in a real solid, liquid or vapour. Molecules are chosen to fill series, and some have never been made.", "series": ["Exchange of X in SiMe3X with NH3, in the gas", "Exchange of H in SiHZ3 with NH3, in the gas", "Exchange of H in SiHMe3 with a co-reactant, in the gas"], "method": {"program": "The DFT code, in Gaussian basis sets, with all electrons and scalar relativity (X2C).", "structures": "Shapes, conformers and spins were searched with the learned potential OrbMol-v2. The lowest few of each spin were then relaxed in PBE0-D3(BJ), which also gave the harmonic vibrations. That used x2c-TZVPPall on C and H, and the energies' basis on other atoms.", "energies": "Single points on those structures, each with a search for lower electronic states, in x2c-TZVPPall (quadruple zeta from K on) with added diffuse functions, and with no counterpoise correction. Open shells are unrestricted, and so is a singlet where that lowers it. Each species has the spin that is lowest in ωB97M-V, which is the main method. ωB97M(2) is a double hybrid.", "CCSD(T)": "On restricted Hartree–Fock orbitals, in x2c-TZVPPall, plus MP2's change on going to x2c-QZVPPall with added diffuse functions. Hf to Hg instead have cc-pwCVTZ-PP and cc-pwCVQZ-PP, with core potentials. The valence is correlated, with any shells just under it, and the rest is frozen. It isn't extrapolated to a complete basis.", "thermal_terms": "An ideal gas at 1 bar, of rigid rotors with PBE0-D3(BJ)'s unscaled harmonic vibrations. The entropy of modes under about 100 cm⁻¹ is damped by Grimme's formula. Only one conformer counts, so entropies and free energies of floppy molecules are rough. All the methods share these terms, and the spin–orbit shift.", "charges_and_bond_orders": "Intrinsic charges and spin populations come from the DFT code's own form of intrinsic atomic orbitals, and bond orders are Wiberg–Mayer indices in similar orbitals.", "spin_orbit_coupling": "Only degenerate radicals' first-order lowering is counted, from their PBE0 orbitals, or for a free atom from the DFT code's built-in PBE atom."}, "check_against_measurements": "On 30 measured exchange enthalpies (nearly all the mean, per ligand, of replacing all of a centre's halides, methyls or hydrides with HF or water), ωB97M-V is off by a mean of 5 kJ/mol (11%), and passes the marks that were set beforehand. Its changes between like molecules are 19% off, and 58 of the 58 clear ones have the right sign. The other methods' mean errors are PBE0-D3(BJ) 15% on 32, r²SCAN-D4 10% on 32, ωB97M(2) 9.7%, CCSD(T) 7.6%. Cases that the two ωB97M functionals were probably fitted to don't count for those.", "check_of_the_search": "Of 139 random reactions that were searched again, with 2.5 times the effort and other random starts, 0 of 263 species and 2 of 32 saddles came out over 4 kJ/mol lower. The largest fall in a barrier was 41 kJ/mol (13%). The reaction enthalpies moved by a mean of 0.1 kJ/mol (0.04%). That leaves out 1 whose repeat hadn't ended.", "products_less_reactants": {"enthalpy_at_298_K_kJ_per_mol": {"ωB97M-V": -45.7, "PBE0-D3(BJ)": -39.8, "r²SCAN-D4": -47.1, "ωB97M(2)": -44.3, "CCSD(T)": -46.0}, "agreement": "The 5 values agree on its sign. They span 7 kJ/mol, or 16% of ωB97M-V's.", "its_parts_kJ_per_mol": {"ωB97M-V electronic energy": -31.6, "spin–orbit shift": 0.0, "PBE0-D3(BJ) zero-point energy": -17.7, "heating to 298 K": 3.6}, "PBE0-D3(BJ)_entropy_at_298_K_J_per_mol_K": -18, "ωB97M-V_Gibbs_energy_at_1_bar_kJ_per_mol": {"298 K": -40, "500 K": -38, "700 K": -37}, "D3(BJ)_dispersion's_part_of_PBE0's_value_kJ_per_mol": -5.1}, "barrier": {"path": "One step, in the reactant's spin, in which one molecule of the co-reactant binds to the centre, and passes a hydrogen to the leaving ligand's donor atom. No other mechanism was searched, and one may be faster. Any complex of the two reactants isn't calculated here. Where a Lewis acid meets a base such as NH3 or H2O, the barrier from their complex can be higher by 100 kJ/mol or more.", "search": "It's the lowest found in 16 tries with the learned potential OrbMol-v2, refined in PBE0-D3(BJ). Only the potential's own saddle, which lies close by, was followed downhill to both sides.", "check_against_measurements": "This kind of step is unchecked, as the check had no such case. A check on 9 measured activation energies (of β-hydride elimination from alkyls of B, Al and Ga, and of the decay of SiH4, Si2H6 and GeH4) missed its marks, as only 5 gave a saddle in PBE0. With ωB97M-V added for such saddles, 9 of the same cases give one, and ωB97M-V is off by a mean of 10 kJ/mol (6.3%), and most on Si2H6, whose saddle lies under its products. Its changes between like molecules are 83% off, and too few are clear for a verdict.", "from_the_separate_reactants_to_the_saddle_without_tunnelling": {"enthalpy_at_298_K_kJ_per_mol": {"ωB97M-V": 172.9, "PBE0-D3(BJ)": 161.1, "r²SCAN-D4": 160.7, "ωB97M(2)": 180.2, "CCSD(T)": 181.9}, "agreement": "The 5 values agree on its sign. They span 21 kJ/mol, or 12% of ωB97M-V's.", "its_parts_kJ_per_mol": {"ωB97M-V electronic energy": 183.5, "spin–orbit shift": 0.0, "PBE0-D3(BJ) zero-point energy": -5.9, "heating to 298 K": -4.7}, "PBE0-D3(BJ)_entropy_at_298_K_J_per_mol_K": -144, "ωB97M-V_Gibbs_energy_at_1_bar_kJ_per_mol": {"298 K": 216, "500 K": 246, "700 K": 275}, "D3(BJ)_dispersion's_part_of_PBE0's_value_kJ_per_mol": -11.7}, "saddle_in_PBE0-D3(BJ)": {"imaginary_wavenumber_cm⁻¹": 1110, "breaking": [{"bond": "N–H", "length_Å": 1.156, "order": 0.55}, {"bond": "Si–H", "length_Å": 1.951, "order": 0.29}], "forming": [{"bond": "H–H", "length_Å": 1.214, "order": 0.28}, {"bond": "Si–N", "length_Å": 1.907, "order": 0.57}], "moving_hydrogen's_intrinsic_charge_e": 0.27, "centre's_intrinsic_charge_e": 1.21, "atoms_Å": "Si 0.000 0.000 0.000; H -1.651 0.899 -0.524; C 1.343 -1.028 0.885; H 1.556 -0.662 1.894; H 2.279 -0.976 0.320; H 1.076 -2.087 0.966; C 0.694 1.737 0.095; H 0.271 2.258 0.958; H 0.414 2.311 -0.788; H 1.781 1.731 0.206; C -0.196 -0.906 -1.627; H -0.438 -0.209 -2.429; H 0.704 -1.471 -1.884; H -1.028 -1.613 -1.561; N -1.380 -0.360 1.266; H -1.927 0.320 0.507; H -1.692 -1.323 1.327; H -1.241 0.012 2.198"}}, "rates": {"method": "Transition-state theory for this one path, with no tunnelling or recrossing, for a free precursor molecule in 100 Pa of the co-reactant. It's capped where the step or its reverse would outrun the collisions of hard spheres 5 Å across. Where the two bind by over about 90 kJ/mol, most of the precursor can be held as their complex, and reacts more slowly than this. It's the forward rate alone, in the high-pressure limit, so a small molecule at a reactor's pressure can be far slower, and a surface far faster. The rates aren't checked against measurements, and an error of 10 kJ/mol changes one 8-fold at 300 °C. The methods share their entropies, whose error can be tenfold too, and isn't in the spread.", "200 °C": {"log10_of_the_rate_per_s": {"ωB97M-V": -16.7, "PBE0-D3(BJ)": -15.4, "r²SCAN-D4": -15.4, "ωB97M(2)": -17.5, "CCSD(T)": -17.7}, "spread_across_methods_in_powers_of_ten": 2.3, "in_ωB97M-V": {"set_by": "the saddle", "ΔH_kJ_per_mol": 174, "log10_of_the_prefactor_of_exp(−ΔH/RT)_per_s": 2.5}}, "300 °C": {"log10_of_the_rate_per_s": {"ωB97M-V": -13.3, "PBE0-D3(BJ)": -12.2, "r²SCAN-D4": -12.2, "ωB97M(2)": -14.0, "CCSD(T)": -14.1}, "spread_across_methods_in_powers_of_ten": 1.9, "in_ωB97M-V": {"set_by": "the saddle", "ΔH_kJ_per_mol": 174, "log10_of_the_prefactor_of_exp(−ΔH/RT)_per_s": 2.6}}, "400 °C": {"log10_of_the_rate_per_s": {"ωB97M-V": -10.9, "PBE0-D3(BJ)": -10.0, "r²SCAN-D4": -9.9, "ωB97M(2)": -11.4, "CCSD(T)": -11.6}, "spread_across_methods_in_powers_of_ten": 1.6, "in_ωB97M-V": {"set_by": "the saddle", "ΔH_kJ_per_mol": 175, "log10_of_the_prefactor_of_exp(−ΔH/RT)_per_s": 2.7}}}, "species": [{"species": "SiHMe3", "name": "trimethylsilane", "formula": "C3H10Si", "spin": "singlet", "starts_relaxed": {"by the learned potential": 16, "by DFT, until clearly higher": 1}, "in_PBE0-D3(BJ)": {"bonds_to_the_centre": [{"ligand": "H", "count": 1, "distances_Å": {"Si–H": 1.493}, "bond_order": 0.92, "relaxed_force_constant_N_per_m": 271, "ligand's_intrinsic_charge_e": -0.16}, {"ligand": "Me", "count": 3, "distances_Å": {"Si–C": 1.873}, "bond_order": 0.91, "relaxed_force_constant_N_per_m": 285, "ligand's_intrinsic_charge_e": -0.29}], "angles_degrees": {"C–Si–C": [110], "C–Si–H": [109]}, "centre's_charge_e": {"intrinsic": 1.03, "Bader": 2.81}, "dipole_moment_D": 0.59, "highest_filled_level_eV": -8.54, "orbital_gap_eV": 8.36, "zero_point_energy_kJ_per_mol": 311.5, "entropy_at_298_K_J_per_mol_K": 331, "strongest_harmonic_infrared_bands_[cm⁻¹,km/mol]": [[868, 61], [911, 317], [1273, 77], [2176, 158], [3130, 58]], "atoms_Å": "Si 0.000 0.000 0.000; H -1.474 -0.203 0.126; C 0.868 -1.176 1.171; H 0.572 -0.993 2.206; H 1.953 -1.056 1.107; H 0.632 -2.216 0.934; C 0.400 1.775 0.447; H 0.096 2.003 1.471; H -0.112 2.474 -0.218; H 1.474 1.962 0.366; C 0.504 -0.354 -1.769; H -0.006 0.313 -2.466; H 1.581 -0.216 -1.899; H 0.263 -1.381 -2.051"}}, {"species": "NH3", "name": "ammonia", "formula": "H3N", "smiles": "N", "spin": "singlet"}, {"species": "SiMe3(NH2)", "name": "aminotrimethylsilane", "formula": "C3H11NSi", "spin": "singlet", "starts_relaxed": {"by the learned potential": 24, "by DFT, until clearly higher": 1}, "in_PBE0-D3(BJ)": {"bonds_to_the_centre": [{"ligand": "Me", "count": 3, "distances_Å": {"Si–C": 1.869}, "bond_order": 0.88, "relaxed_force_constant_N_per_m": 289, "ligand's_intrinsic_charge_e": -0.3}, {"ligand": "NH2", "count": 1, "distances_Å": {"Si–N": 1.732}, "bond_order": 0.88, "relaxed_force_constant_N_per_m": 368, "ligand's_intrinsic_charge_e": -0.38}], "angles_degrees": {"C–Si–C": [109, 112], "C–Si–N": [107, 114]}, "centre's_charge_e": {"intrinsic": 1.31, "Bader": 2.94}, "dipole_moment_D": 0.71, "highest_filled_level_eV": -6.98, "orbital_gap_eV": 6.68, "zero_point_energy_kJ_per_mol": 358.1, "entropy_at_298_K_J_per_mol_K": 376, "strongest_harmonic_infrared_bands_[cm⁻¹,km/mol]": [[397, 173], [853, 102], [903, 303], [1272, 97], [3123, 52]], "atoms_Å": "Si 0.000 0.000 0.000; C 1.824 -0.178 -0.367; H 2.360 -0.577 0.496; H 2.266 0.786 -0.629; H 1.992 -0.854 -1.210; C -0.301 1.080 1.496; H 0.221 0.689 2.372; H -1.366 1.134 1.735; H 0.047 2.100 1.318; C -0.840 0.781 -1.486; H -1.915 0.887 -1.319; H -0.703 0.169 -2.381; H -0.436 1.774 -1.696; N -0.593 -1.580 0.391; H -1.517 -1.683 0.777; H -0.386 -2.355 -0.218"}}, {"species": "H2", "name": "hydrogen", "formula": "H2", "smiles": "[H][H]", "spin": "singlet"}], "run_times": ["search over shapes, conformers and spins, with the learned potential OrbMol-v2, 4 runs (2 to 16 atoms): 10 to 85 s each on 4 vCPUs (AMD EPYC).", "PBE0-D3(BJ) relaxations and vibrations, in the DFT code, 4 runs (2 to 16 atoms): 3 to 36 s each on 4 vCPUs (AMD EPYC).", "single points in four functionals, with PBE0's charges and bond orders, in the DFT code, 4 runs (2 to 16 atoms): 10 to 86 s each on 4 vCPUs (AMD EPYC).", "CCSD(T) in a triple-zeta basis, and MP2 in a quadruple-zeta one, in the DFT code, 3 runs (14 to 18 atoms): 14 to 47 s each on 16 vCPUs (AMD EPYC).", "CCSD(T) in a triple-zeta basis, and MP2 in a quadruple-zeta one, in the DFT code, 2 runs (2 to 4 atoms): 3 s each on 4 vCPUs (AMD EPYC).", "search for the saddle point, with the learned potential OrbMol-v2 (18 atoms): 311 s on 4 vCPUs (AMD EPYC).", "PBE0-D3(BJ) saddle search and vibrations, in the DFT code (18 atoms): 24 s on 8 vCPUs (AMD EPYC).", "single points in four functionals, with PBE0's charges and bond orders, in the DFT code (18 atoms): 48 s on 8 vCPUs (AMD EPYC)."]}